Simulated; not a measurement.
{"formula": "AgSb5", "space_group": "Cmmm", "property": "electric field gradients and quadrupole couplings", "method": {"name": "r²SCAN+rVV10", "program": "dft", "known_error": "In our tests on 74 crystals, 83 quadrupole couplings of various elements lay typically 10% from the measured ones, and within 25% four times in five, though small ones can be far off."}, "notes": ["Spin–orbit coupling is left out, which can move the gradients at and beside Sb. In our tests it moved some heavy elements' by next to nothing, and Bi's in Bi₂Se₃ by over half."], "caution": "Some of these results are doubtful; see the notes after them.", "structure": {"cell": {"a": 4.289, "b": 12.796, "c": 5.976}, "sites": [["Ag", "2a", 0, 0, 0], ["Sb", "2d", 0, 0, 0.5], ["Sb", "4i", 0, 0.3322, 0], ["Sb", "4j", 0, 0.3329, 0.5]], "relaxed_in": "r²SCAN+rVV10", "starting_structure": "a calculated one from the Alexandria database"}, "values": {"sites": null}, "ground_state": {"method": "r²SCAN+rVV10", "program": "dft", "energy_above_hull_meV_per_atom": 103, "magnetic_order": "none"}, "notes_on_the_results": {"notes": ["The gradients are for atoms at rest. Vzz is the tensor's principal value of largest size, in 10²¹ V/m², and η its asymmetry. C_Q is the size of eQVzz/h, for ¹²¹Sb, which has spin 5/2 and Q = −543 mb (Stone, IAEA, INDC(NDS)-0833, 2021). A site's number counts its element's sites in the structure's order. None is given as a value, since a gradient at Sb didn't settle.", "At Sb1, Vzz = −21.0 along c (towards a neighbouring Ag) and η = 0.03, so ¹²¹Sb has C_Q = 275 MHz and its highest NQR line at 82.6 MHz.", "At Sb2, Vzz = −3.03 along b and η = 0.77, so ¹²¹Sb has C_Q = 39.8 MHz and its highest NQR line at 10.9 MHz.", "The gradient at Sb3 didn't settle, since its Vzz of about +0.72 changes by 0.90 on a coarser mesh of k-points.", "By Löwdin's projections, Sb1's p orbital along the axis of Vzz holds 1.38 electrons, and the two across it 1.02 each on average; Sb2's p orbital along the axis of Vzz holds 1.15 electrons, and the two across it 1.07 each on average. These counts move charge from anions to cations, so they compare only between sites with like neighbours, and to about 0.03 electron. In our tests such counts followed large changes of a gradient, but not always those of about 10%.", "Vzz at other sites: Ag −3.92.", "At another element's site that isn't called unsure, a coarser mesh of k-points may change the gradient by up to a quarter, or by 0.04 × 10²¹ V/m² where it is small."]}, "run_times": {"this_property": ["r²SCAN+rVV10 single point with electric field gradients, 2 runs (6 atoms): 7 s (1,152 k-points) and 28 s (2,700 k-points) on 16 vCPUs.", "r²SCAN+rVV10 single point (6 atoms, 540 k-points): 30 s on 4 vCPUs (Intel Xeon).", "Together these used 11 vCPU-minutes."]}}